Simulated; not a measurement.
{"formula": "C16H15N3OS", "space_group": "P-1", "property": "Bader charges", "method": {"name": "r²SCAN+rVV10, with Bader's analysis of the density", "program": "our DFT code", "known_error": "In our tests on over 100 crystals, our DFT code's and VASP's mean charges of an element differed by 0.01 e in the median, and by about 0.3 e at most, in perchlorates, where our DFT code's match a calculation with all the electrons."}, "notes": ["Sites are numbered by element in the order of the structure's list, and are given only where an element's atoms differ by 0.05 e or more.", "A Bader charge is not an oxidation state: in a salt it's usually smaller, and in an alloy it also counts how the atoms share the space.", "Our own script averages the atoms' charges, and gives any maximum of the density on a bond between two like atoms of a non-metal or metalloid to those atoms.", "The remaining notes are on the crystal's structure and ground state.", "In a crystal of molecules, the gap in r²SCAN+rVV10 was typically 35 to 45% narrower than by G₀W₀ in our tests."], "values": {"mean_charges_e": {"C": 0.18, "H": 0.09, "O": -1.15, "N": -0.98, "S": -0.01}, "charges_of_unlike_sites_e": {"C1": -0.02, "C2": 0.48, "C3": -0.03, "C4": 0.0, "C5": -0.02, "C6": -0.02, "C7": 0.51, "C8": -0.03, "C9": -0.01, "C10": 0.67, "C11": -0.04, "C12": -0.04, "C13": -0.02, "C14": -0.01, "C15": 0.31, "C16": 1.08, "H1": 0.05, "H2": 0.02, "H3": 0.05, "H4": 0.08, "H5": 0.51, "H6": 0.07, "H7": 0.09, "H8": 0.04, "H9": 0.07, "H10": 0.0, "H11": 0.05, "H12": 0.09, "H13": 0.08, "H14": 0.07, "H15": 0.03, "N1": -0.88, "N2": -0.73, "N3": -1.32}, "mean_basin_volumes_Å3": {"C": 10.1, "H": 6.4, "O": 13.3, "N": 12.8, "S": 31.4}}, "structure": {"cell": {"a": 6.744, "b": 9.62, "c": 11.307, "alpha": 74.24, "beta": 80.72, "gamma": 83.42}, "sites": [["C", "2i", 0.0136, 0.0405, 0.2295], ["C", "2i", 0.0089, 0.8924, 0.6735], ["C", "2i", 0.1565, 0.1174, 0.3825], ["C", "2i", 0.2018, 0.9836, 0.1862], ["C", "2i", 0.2218, 0.4197, 0.0198], ["C", "2i", 0.228, 0.9138, 0.0805], ["C", "2i", 0.223, 0.7421, 0.5626], ["C", "2i", 0.2714, 0.3287, 0.9411], ["C", "2i", 0.2635, 0.5644, 0.9779], ["C", "2i", 0.2955, 0.4644, 0.383], ["C", "2i", 0.3445, 0.0595, 0.3395], ["C", "2i", 0.3677, 0.9942, 0.2424], ["C", "2i", 0.3647, 0.3814, 0.8205], ["C", "2i", 0.3577, 0.6186, 0.8581], ["C", "2i", 0.4071, 0.5261, 0.7807], ["C", "2i", 0.4328, 0.6759, 0.5591], ["H", "2i", 0.1189, 0.966, 0.8114], ["H", "2i", 0.0853, 0.8822, 0.0662], ["H", "2i", 0.14, 0.1643, 0.4607], ["H", "2i", 0.1173, 0.6573, 0.6036], ["H", "2i", 0.1394, 0.3973, 0.565], ["H", "2i", 0.1502, 0.3783, 0.1141], ["H", "2i", 0.1971, 0.796, 0.4673], ["H", "2i", 0.2377, 0.2162, 0.9742], ["H", "2i", 0.2259, 0.6336, 0.0406], ["H", "2i", 0.291, 0.9874, -0.0062], ["H", "2i", 0.3323, 0.8175, 0.0976], ["H", "2i", 0.4063, 0.3127, 0.7573], ["H", "2i", 0.3967, 0.7299, 0.8252], ["H", "2i", 0.4739, 0.0635, 0.3839], ["H", "2i", 0.5148, 0.9474, 0.212], ["O", "2i", 0.2005, 0.8421, 0.6377], ["N", "2i", 0.2692, 0.3905, 0.5032], ["N", "2i", 0.4338, 0.3036, 0.5401], ["N", "2i", 0.4904, 0.4212, 0.342], ["S", "2i", 0.1303, 0.5795, 0.3019]], "relaxed_in": "r²SCAN+rVV10", "starting_structure": "a measured one from the Crystallography Open Database"}, "ground_state": {"method": "r²SCAN+rVV10", "program": "our DFT code", "energy_above_hull_meV_per_atom": 218, "magnetic_order": "none"}, "notes_on_the_results": {"notes": ["The remaining notes are on the crystal's structure and ground state.", "Its volume ends 7% smaller than in the measured structure from which it began. The calculation leaves out thermal and zero-point expansion."]}, "run_times": {"this_property": ["Our DFT code, r²SCAN+rVV10 single point with Bader charges (72 atoms, 60 k-points): 48 s on 16 vCPUs (AMD EPYC)."]}}